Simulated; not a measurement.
{"material": "Sc(0001) on BaO(001) (rock salt structure)", "family": "metal films on ceramics with which they would react", "design": {"metal": "Sc(0001)", "substrate": "BaO(001)"}, "interface": "Sc(0001) on BaO(001) (rock salt structure)", "metal_structure": "hcp", "model": "A clean film on a clean face, at 0 K. It is strained to a common cell with at least six of its atoms to a layer, and never to a smaller one or a multiple of that, even where the two lattices match, so it usually meets the face at many different sites. The work of adhesion is the work to part them, or twice the metal's surface energy if that is less. The contact angle follows from it by the Young–Dupré equation.", "method": "r²SCAN+rVV10 with PAW at 450 eV, in the DFT code. The learned potential PET-MAD searched for the face's reconstruction and the film's placing, and DFT relaxed the lowest that it found, with the ceramic's lower half held and the film's outer layers rigid. There is no dipole correction. Each material's crystal and surface energy, and an insulator's band edges, were calculated once beforehand, and aren't among this design's timed runs.", "check_against_measurements": {"summary": "This method failed its check. On 45 pairs that would react, changes in the work of adhesion were 1.3 J/m² from those of liquid drops, mostly read at second hand, where 0.45 was allowed and predicting none gives 0.94. Under half of the large changes had the right sign. The drops' works were divided by 0.78, for temperature. A real drop lies on the products of its reaction, while this film lies on the unreacted crystal. The angle was not scored, and the height and any barrier are unchecked.", "properties": {}}, "warnings": ["A barrier below about 1 eV may be no barrier at all, since r²SCAN's Fermi level stops near its own conduction edge, which lies up to 0.8 eV below HSE06's."], "caution": "Some of these results are doubtful; see the notes after them.", "work_of_adhesion_J_per_m2": 1.61, "work_to_part_J_per_m2": 1.61, "work_to_part_before_sides_relax_J_per_m2": 2.57, "work_to_part_by_PET_MAD_J_per_m2": 1.32, "given_back_as_sides_relax_J_per_m2": {"film": 0.43, "ceramic": 0.53}, "contact_angle_degrees": 86, "metal_surface_energy_J_per_m2": 1.5, "ceramic_surface_energy_mean_of_both_faces_J_per_m2": 0.56, "first_layer_above_highest_ceramic_atom_angstrom": 2.34, "first_layer_to_nearest_ceramic_atom": {"Sc–Ba": {"least_angstrom": 3.27, "mean_angstrom": 3.43, "film_atoms": 11, "film_atoms_near_the_least": 8, "near_means_within_angstrom": 0.35}, "Sc–O": {"least_angstrom": 2.0, "mean_angstrom": 2.77, "film_atoms": 11, "film_atoms_near_the_least": 7, "near_means_within_angstrom": 0.35}}, "in_the_top_angstrom_of_a_cell_of_the_bare_face": "1 Ba and 1 O", "area_angstrom2": 106.6, "film_principal_strains": [0.058, -0.0401], "angle_as_laid_between_film_shortest_in_plane_bond_and_face_shortest_repeat_degrees": 12.5, "k_mesh": [5, 2, 1], "electron_barrier_with_HSE06_edges_eV": -0.26, "ceramic_HSE06_gap_on_its_mesh_eV": 3.27, "barrier_range_over_the_middle_atoms_eV": 0.28, "barrier_definition": "The bulk's HSE06 conduction edge, lined up on the electrostatic potential at the slab's middle atoms, less the slab's r²SCAN+rVV10 Fermi level. The range is the span of those atoms' line-ups. That span is between single sites of a thin, relaxed slab, and isn't the mean's error. In 173 test designs the innermost atoms alone moved the mean by at most about 0.25 eV.", "bulk_HSE06_and_r2SCAN_edges_seconds_on_16_CPUs": 16, "structure_relaxed_by_PET_MAD": {"cell_angstrom": [[3.902, 3.902, 0.0], [-15.607, 11.705, 0.0], [0.0, 0.0, 27.29]], "elements": ["Ba", "Ba", "Ba", "Ba", "Ba", "Ba", "Ba", "O", "O", "O", "O", "O", "O", "O", "Ba", "Ba", "Ba", "Ba", "Ba", "Ba", "Ba", "O", "O", "O", "O", "O", "O", "O", "Ba", "Ba", "Ba", "Ba", "Ba", "Ba", "Ba", "O", "O", "O", "O", "O", "O", "O", "Sc", "Sc", "Sc", "Sc", "Sc", "Sc", "Sc", "Sc", "Sc", "Sc", "Sc", "Sc", "Sc", "Sc", "Sc", "Sc", "Sc", "Sc", "Sc", "Sc", "Sc", "Sc", "Sc", "Sc", "Sc", "Sc", "Sc", "Sc", "Sc", "Sc", "Sc", "Sc", "Sc", "Sc", "Sc", "Sc", "Sc", "Sc", "Sc", "Sc", "Sc", "Sc", "Sc", "Sc"], "positions_angstrom": [[-9.756, 13.652, 5.5], [-5.854, 9.75, 5.5], [-9.756, 9.75, 5.5], [-1.952, 5.848, 5.5], [-5.854, 5.848, 5.5], [-13.657, 13.652, 5.5], [-1.952, 1.947, 5.5], [3.875, 3.886, 5.596], [-7.83, 11.689, 5.596], [-11.732, 11.689, 5.596], [-3.928, 7.787, 5.596], [-7.83, 7.787, 5.596], [-0.027, 3.886, 5.596], [-3.928, 3.886, 5.596], [-11.705, 11.705, 8.231], [-7.803, 7.803, 8.231], [-7.803, 11.705, 8.231], [-3.902, 3.902, 8.231], [-3.902, 7.803, 8.231], [0.0, 0.0, 8.231], [-0.0, 3.902, 8.231], [-9.754, 13.656, 8.231], [-5.852, 9.754, 8.231], [-9.754, 9.754, 8.231], [-1.951, 5.852, 8.231], [-5.852, 5.852, 8.231], [1.951, 1.951, 8.231], [-1.951, 1.951, 8.231], [-9.704, 13.607, 11.043], [-5.826, 9.728, 11.035], [-9.793, 9.793, 11.046], [-1.942, 5.853, 11.032], [-5.873, 5.877, 11.067], [1.935, 1.968, 11.036], [-1.917, 1.919, 11.069], [-15.509, 11.61, 11.256], [-7.812, 11.713, 11.409], [-11.686, 11.687, 11.408], [-3.836, 7.745, 11.317], [-7.887, 7.888, 11.256], [-0.052, 3.958, 11.316], [-3.891, 3.904, 11.455], [2.225, 5.568, 14.661], [5.754, 5.954, 14.667], [0.015, 7.802, 13.503], [3.766, 7.936, 13.35], [-2.218, 10.018, 14.661], [0.149, 11.561, 13.348], [-4.115, 11.911, 13.281], [-1.838, 13.539, 14.671], [-7.82, 15.618, 13.454], [-7.778, 11.675, 13.452], [-11.48, 15.381, 13.282], [1.108, 6.738, 16.828], [4.325, 7.435, 16.665], [-1.04, 8.896, 16.826], [1.993, 9.775, 15.665], [-3.791, 11.66, 16.615], [-4.244, 8.21, 16.663], [-6.034, 13.862, 15.494], [-7.138, 11.099, 16.737], [-8.389, 16.258, 16.737], [-9.531, 13.46, 15.489], [3.874, 3.996, 16.612], [1.963, 4.782, 19.198], [5.156, 5.491, 19.198], [-0.519, 7.264, 19.198], [2.673, 7.974, 19.198], [-3.002, 9.747, 19.198], [0.19, 10.457, 19.198], [-5.485, 12.23, 19.198], [-2.293, 12.94, 19.198], [-7.968, 14.713, 19.198], [-8.677, 11.521, 19.198], [-11.16, 14.004, 19.198], [1.372, 6.673, 21.79], [4.564, 7.383, 21.79], [-1.111, 9.156, 21.79], [2.082, 9.865, 21.79], [-3.594, 11.639, 21.79], [-4.303, 8.447, 21.79], [-6.076, 14.122, 21.79], [-6.786, 10.93, 21.79], [-8.559, 16.605, 21.79], [-9.269, 13.412, 21.79], [3.855, 4.19, 21.79]]}, "structure_relaxed_by_DFT": {"cell_angstrom": [[3.902, 3.902, 0.0], [-15.607, 11.705, 0.0], [0.0, 0.0, 27.29]], "elements": ["Ba", "Ba", "Ba", "Ba", "Ba", "Ba", "Ba", "O", "O", "O", "O", "O", "O", "O", "Ba", "Ba", "Ba", "Ba", "Ba", "Ba", "Ba", "O", "O", "O", "O", "O", "O", "O", "Ba", "Ba", "Ba", "Ba", "Ba", "Ba", "Ba", "O", "O", "O", "O", "O", "O", "O", "Sc", "Sc", "Sc", "Sc", "Sc", "Sc", "Sc", "Sc", "Sc", "Sc", "Sc", "Sc", "Sc", "Sc", "Sc", "Sc", "Sc", "Sc", "Sc", "Sc", "Sc", "Sc", "Sc", "Sc", "Sc", "Sc", "Sc", "Sc", "Sc", "Sc", "Sc", "Sc", "Sc", "Sc", "Sc", "Sc", "Sc", "Sc", "Sc", "Sc", "Sc", "Sc", "Sc", "Sc"], "positions_angstrom": [[-9.756, 13.652, 5.5], [-5.854, 9.75, 5.5], [-9.756, 9.75, 5.5], [-1.952, 5.848, 5.5], [-5.854, 5.848, 5.5], [-13.657, 13.652, 5.5], [-1.952, 1.947, 5.5], [3.875, 3.886, 5.596], [-7.83, 11.689, 5.596], [-11.732, 11.689, 5.596], [-3.928, 7.787, 5.596], [-7.83, 7.787, 5.596], [-0.027, 3.886, 5.596], [-3.928, 3.886, 5.596], [-11.705, 11.705, 8.231], [-7.803, 7.803, 8.231], [-7.803, 11.705, 8.231], [-3.902, 3.902, 8.231], [-3.902, 7.803, 8.231], [0.0, 0.0, 8.231], [0.0, 3.902, 8.231], [-9.754, 13.656, 8.231], [-5.852, 9.754, 8.231], [-9.754, 9.754, 8.231], [-1.951, 5.852, 8.231], [-5.852, 5.852, 8.231], [1.951, 1.951, 8.231], [-1.951, 1.951, 8.231], [-9.725, 13.589, 10.883], [-5.807, 9.647, 11.065], [-9.816, 9.778, 10.883], [-1.971, 5.828, 10.82], [-5.997, 5.939, 11.056], [1.85, 1.991, 11.063], [-1.862, 1.803, 11.054], [-15.475, 11.512, 11.225], [-7.863, 11.729, 11.358], [-11.675, 11.64, 11.357], [-3.813, 7.654, 11.25], [-7.993, 7.93, 11.226], [-0.144, 3.984, 11.249], [-3.924, 3.875, 11.345], [2.232, 5.491, 14.418], [5.628, 5.981, 14.418], [-0.027, 7.772, 13.342], [3.567, 8.058, 13.238], [-2.308, 10.035, 14.419], [0.266, 11.362, 13.24], [-4.324, 12.029, 13.222], [-1.815, 13.417, 14.419], [-7.796, 15.568, 13.36], [-7.834, 11.706, 13.361], [-11.376, 15.183, 13.221], [1.198, 6.738, 16.658], [4.37, 7.436, 16.493], [-1.052, 8.988, 16.651], [2.049, 9.837, 15.798], [-3.724, 11.596, 16.47], [-4.257, 8.261, 16.494], [-6.053, 13.988, 15.755], [-6.971, 11.019, 16.576], [-8.481, 16.431, 16.576], [-9.417, 13.449, 15.752], [3.801, 4.076, 16.47], [2.005, 4.832, 19.011], [5.197, 5.541, 19.011], [-0.478, 7.314, 19.011], [2.714, 8.024, 19.011], [-2.961, 9.797, 19.011], [0.232, 10.507, 19.011], [-5.443, 12.28, 19.011], [-2.251, 12.99, 19.011], [-7.926, 14.763, 19.011], [-8.636, 11.571, 19.011], [-11.118, 14.054, 19.011], [1.414, 6.723, 21.604], [4.606, 7.433, 21.604], [-1.069, 9.206, 21.604], [2.123, 9.915, 21.604], [-3.552, 11.689, 21.604], [-4.261, 8.497, 21.604], [-6.035, 14.172, 21.604], [-6.744, 10.98, 21.604], [-8.518, 16.655, 21.604], [-9.227, 13.462, 21.604], [3.897, 4.24, 21.604]]}, "notes_on_the_results": {"known_limit": "The size of a negative barrier is unsure. Such a value says only that this method finds no barrier, with r²SCAN+rVV10's Fermi level above even HSE06's bulk conduction edge. Electrons can then enter the ceramic and bend its bands over 1 to 3 nm, so the value depends on the depth at which it's read, which here is the middle of a thin slab. On TiO₂ and titanates, and less so on NaTaO₃ and WO₃, a negative value may come more from the line-up than from bending, as it depends on which atoms place the edge. Which atoms place the edge correctly wasn't established.", "warnings": ["The first layer's atoms have moved sideways against one another by 0.5 Å in rms, so that layer has turned or rearranged under the rest of the film, and the results are for that structure. In PET-MAD this placing takes 1.32 J/m² to part, against a median of 1.32 for all 16.", "The ceramic's top, from which the height is taken, is at its highest O, and 0.40 Å above the bare face's. Of the atoms in its outer 1 Å, 7 of 7 O have risen by 0.36 to 0.50 Å, 4 of 7 Ba have risen by 0.10 to 0.11 Å and 1 of 7 Ba has sunk by 0.13 Å. The rest have kept their heights within 0.1 Å.", "The ceramic itself would cleave for less than the work of adhesion, at 1.12 J/m².", "By PET-MAD's energies of known phases, these two would react, by 0.33 eV an atom. This is their contact before any new phase has grown."]}, "run_times": ["search of a film's placings with PET-MAD (86 atoms): 65 s on 16 vCPUs (Intel Xeon).", "r²SCAN+rVV10 relaxation of a slab, 5 runs (42 to 86 atoms): 52 to 1,337 s each on 16 vCPUs (Intel Xeon).", "r²SCAN+rVV10 levels of a slab (86 atoms): 194 s on 16 vCPUs (Intel Xeon)."]}